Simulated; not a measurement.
{"formula": "CaMn2As2", "space_group": "P-3m1", "property": "electric field gradients and quadrupole couplings", "method": {"name": "r²SCAN", "program": "dft", "known_error": "In our tests on 74 crystals, none a known magnet or with a U, 83 quadrupole couplings lay typically 10% from the measured ones, but small ones can be far off, and in four salts with nearly degenerate d orbitals Fe's Mössbauer splittings were mostly 1.6 to 3 times too large."}, "notes": ["The gradients are for atoms at rest. Vzz is the tensor's principal value of largest size. A coupling is the size of eQVzz/h, for the isotope's tabulated quadrupole moment Q (Stone, IAEA, INDC(NDS)-0833, 2021).", "The gradients are those of the magnetic state, whose order, uneven filling of the orbitals or slight distortion can give a site a gradient or an asymmetry that the structure's symmetry forbids. Where it makes a site's atoms differ, the largest is given. An NQR line leaves out the hyperfine field of that order, which would split it.", "The remaining notes are on the crystal's structure and ground state.", "A non-collinear magnetic order, of which none was calculated, may be lower.", "r²SCAN can choose the wrong magnetic order, or give one to a crystal that really has none."], "caution": "The crystal's structure or ground state is in some doubt; see the notes after the results.", "structure": {"cell": {"a": 4.225, "c": 6.968}, "sites": [["Ca", "1a", 0, 0, 0], ["Mn", "2d", "1/3", "2/3", 0.3797], ["As", "2d", "1/3", "2/3", 0.7414]], "relaxed_in": "r²SCAN", "starting_structure": "a calculated one from the Materials Project"}, "values": {"sites": {"Ca": {"Vzz_1e21_V_per_m2": -0.21, "asymmetry": 0.0, "isotope": "43Ca", "quadrupole_coupling_size_MHz": 0.21, "highest_NQR_line_MHz": 0.045}, "Mn": {"Vzz_1e21_V_per_m2": -1.13, "asymmetry": 0.0, "isotope": "55Mn", "quadrupole_coupling_size_MHz": 9.03, "highest_NQR_line_MHz": 2.71}, "As": {"Vzz_1e21_V_per_m2": -0.57, "asymmetry": 0.0, "Vzz_axis": "along c (towards a neighbouring Mn)", "isotope": "75As", "quadrupole_coupling_size_MHz": 4.3, "highest_NQR_line_MHz": 2.15}}}, "ground_state": {"method": "r²SCAN", "program": "dft", "energy_above_hull_meV_per_atom": 0, "magnetic_order": "antiferromagnetic"}, "notes_on_the_results": {"notes": ["By Löwdin's projections, As's p orbital along the axis of Vzz holds 1.47 electrons, and the two across it 1.49 each on average. These counts move charge from anions to cations, so they compare only between sites with like neighbours, and to about 0.03 electron. In our tests an imbalance of under 0.2 electron followed the gradient poorly.", "The remaining notes are on the crystal's structure and ground state.", "Learned potentials relaxed some other structures of this formula and put them higher, and DFT didn't calculate them, so one may still be lower.", "In rougher runs, whose k-points may differ, another magnetic order has nearly the lowest one's energy, and a gap in r²SCAN that is about 0.6 eV wider.", "Without a U, the gap in r²SCAN of a compound with moments on an open d shell can be several times too narrow."]}, "run_times": {"this_property": ["r²SCAN single point with electric field gradients (5 atoms, 450 k-points, spin-polarised): 28 s on 4 vCPUs (AMD EPYC).", "r²SCAN single point (5 atoms, 450 k-points, spin-polarised): 39 s on 4 vCPUs (AMD EPYC).", "Together these used 4.5 vCPU-minutes."]}}